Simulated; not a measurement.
{"formula": "Hf3Nb2Ga3", "space_group": "P6_3/mcm", "property": "surface energy and work function", "of": {"face": "(0 0 0 1)", "termination": "half a plane of Nb, with Hf3Ga3 at 1.36 Å beneath it as cut"}, "method": {"name": "r²SCAN on a slab", "program": "dft", "known_error": "In our r²SCAN tests, work functions were 0.2 eV too low on average and up to 0.7 (37 faces of 16 crystals), and five elements' mean surface energies within 21% of measurement; compounds' are untested."}, "notes": ["The surface stress is rough: in our test on one face of a metal, it went from 0.8 to 1.9 N/m with the mesh and the thickness.", "The cut leaves half of one plane on each side, and a face that ends in a whole plane can have very different values.", "The cut breaks 11.1 Hf–Ga (2.96 Å), 11.1 Hf–Hf (3.35 Å), 11.1 Hf–Nb (3.32 Å), 11.1 Nb–Ga (2.78 Å), 5.6 Ga–Ga (3.18 Å) and 3.7 Nb–Nb (2.72 Å) bonds per nm², for the two new faces together.", "The slab is bare and stoichiometric. A learned potential (PET-OMat) chose its cut and starting positions, from which r²SCAN relaxed it. A reconstruction may have been missed, and no other thickness was tried.", "The values leave out spin–orbit coupling."], "values": {"surface_energy_J_per_m2": 2.28, "work_function_eV": 3.64, "tensile_surface_stress_averaged_over_directions_N_per_m": 1.0, "outer_atoms_move_out_from_slab_middle_A": {"Nb": -0.2}}, "structure": {"cell": {"a": 7.9, "c": 5.437}, "sites": [["Hf", "6g", 0.2472, 0, 0.25], ["Nb", "4d", "1/3", "2/3", 0], ["Ga", "6g", 0.6039, 0, 0.25]], "relaxed_in": "r²SCAN", "starting_structure": "a measured one from the Crystallography Open Database", "slab": {"atoms": 32, "thickness_A": 10.9, "surface_cell": {"a": 7.9, "b": 7.9, "gamma": 120.0}}}, "ground_state": {"method": "r²SCAN", "program": "dft", "energy_above_hull_meV_per_atom": 0, "magnetic_order": "none"}, "notes_on_the_results": {"notes": ["Another cut of this face gives 2.25 J/m², as the mean of its two sides."]}, "run_times": {"this_property": ["The learned potential PET-OMat, first guess at the structure, which DFT may not use (16 atoms): 8 s on 4 vCPUs (Intel Xeon).", "The learned potential PET-OMat, screening and relaxations of candidate slabs, 3 runs (at most 112 atoms): from 71 s (1 face) to 3.1 min (11 faces) on 16 vCPUs (AMD EPYC), summing to 6.3 min.", "r²SCAN relaxation in a fixed cell, 2 runs (32 atoms, cell with vacuum, 5 steps): 56 s (25 k-points) and 3.2 min (35 k-points) on 4 vCPUs (Intel Xeon).", "r²SCAN relaxation in a fixed cell, 2 runs (cell with vacuum): 32 s (32 atoms, 25 k-points, 4 steps) and 2.0 min (48 atoms, 20 k-points, 7 steps) on 16 vCPUs (AMD EPYC).", "r²SCAN relaxation in a fixed cell (48 atoms, 20 k-points, cell with vacuum, 6 steps): 8 s on one H100 GPU.", "r²SCAN single point, 5 runs: from 20 s (16 atoms, 588 k-points) to 4.1 min (16 atoms, 700 k-points) on 4 vCPUs, summing to 11 min.", "r²SCAN single point (32 atoms, 49 k-points, cell with vacuum): 27 s on 16 vCPUs (AMD EPYC).", "r²SCAN single point, 2 runs (48 atoms, 42 k-points, cell with vacuum): 6 to 7 s each on one H100 GPU.", "Together these used 3.5 vCPU-hours and 21 s of an H100.", "These runs were for 5 cuts of its faces together."]}}